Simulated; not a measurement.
{"formula": "Cd2SnGeAs4", "space_group": "I-4", "property": "lattice thermal conductivity", "of": {"temperature_K": 600}, "method": {"name": "the phonons' Boltzmann equation with three-phonon, four-phonon and isotope scattering but none by electrons, and wave-like tunnelling between branches, on forces from r²SCAN+rVV10", "program": "The DFT code, phono3py 4.13 and FourPhonon 1.3, with our own scripts for the force constants", "known_error": "In our test of r²SCAN near 300 K on 44 crystals that are bonded in three dimensions, it lay typically 13% above single crystals' measured values and 50% above polycrystals', and one in ten was off by a factor of 2. None of those was a metal or a magnet, or held hydrogen."}, "notes": ["Sn and Ge are ordered here on sites with like surroundings, over which a real sample may mix them at random. The conductivity is the ordered model's. Scattering by disorder is left out, so the disordered alloy's may be several times lower, above all where it mixes unlike masses.", "The conductivity is a mean over directions, for the perfect lattice as it is at 0 K, whether or not that survives to this temperature.", "The force constants were fitted to the forces in 178 randomly displaced supercells, without the long-range forces of Born charges, which need a gap.", "The strongest bonds set the cubic forces' share, which says little of a loosely held atom.", "The carriers' medians are weighted by the heat that each mode carries, and that of the free path needn't be the product of the other two. These medians follow whichever modes still carry the heat, so more scattering can raise them.", "Branches are counted from the lowest at each wavevector.", "The phonons' mesh has 1,210 wavevectors, and a listed mode's share of the heat is that of all its equivalent wavevectors together. The modes nearest Γ also stand for the longer waves that the mesh misses, so their shares, and those of the lowest frequencies, depend on the mesh. The four-phonon rates are sampled at random, so the lifetime and share of a mode that is scattered mostly that way can be far off.", "Tunnelling between branches is in the conductivity, and is left out of the shares of the heat and of the medians.", "The grains' walls are taken to scatter every phonon. The values by axis within one grain have the bulk crystal's tunnelling.", "An element's sites are numbered in the order in which the structure lists them.", "The heat capacity and the diffusivity too are the vibrations' alone.", "The supercells' electrons are smeared by 0.2 eV, which weakens any anomaly that comes from the Fermi surface.", "Wavevectors q are in the reciprocal axes of the conventional cell.", "The values leave out spin–orbit coupling."], "caution": "The crystal's structure or ground state is in some doubt; see the notes after the results.", "structure": {"cell": {"a": 6.034, "c": 11.614}, "sites": [["Cd", "2a", 0, 0, 0], ["Cd", "2c", 0, 0.5, 0.25], ["Sn", "2b", 0, 0, 0.5], ["Ge", "2d", 0, 0.5, 0.75], ["As", "8g", 0.2337, 0.264, 0.6306]], "relaxed_in": "r²SCAN+rVV10", "starting_structure": "a calculated one from the Materials Project"}, "values": {"conductivity_W_per_m_K": 3.0, "conductivity_by_axis_W_per_m_K": {"a": 3.0, "b": 3.0, "c": 2.9}, "isotopically_pure_conductivity_W_per_m_K": 3.0, "conductivity_in_100_nm_grains_W_per_m_K": 1.6, "conductivity_by_axis_within_one_100_nm_grain_W_per_m_K": {"a": 1.6, "b": 1.6, "c": 1.5}, "frequency_below_which_heat_is_carried_in_100_nm_grains_cm-1": {"50%": 39, "90%": 103}, "percent_of_heat_by_the_lowest_three_branches_in_100_nm_grains": 60, "lattice_thermal_diffusivity_mm2_per_s": 1.9, "isochoric_heat_capacity_MJ_per_m3_K": 1.55, "heat_carriers": {"median_free_path_nm": 94, "median_speed_km_per_s": 2.1, "median_lifetime_ps": 44, "percent_of_heat_capacity_that_carries_half_the_heat": 0.4}, "frequency_below_which_heat_is_carried_cm-1": {"50%": 26, "90%": 79}, "percent_of_heat_by_frequency_cm-1": {"0 to 20": 36, "20 to 40": 39, "40 to 60": 9, "60 to 80": 6, "80 to 100": 3, "100 to 120": 3, "over 120": 3}, "percent_of_heat_by_branch": {"1": 31, "2": 30, "3": 17, "4": 2, "5": 4, "6": 2, "7 to 24": 14}, "modes_that_carry_the_most_heat": [{"branch": 2, "at": "q = (1/11, 0, 0)", "equivalent_wavevectors": 4, "frequency_cm-1": 13, "speed_km_per_s": 2.4, "lifetime_ps": 260, "percent_of_heat": 6.1}, {"branch": 3, "at": "q = (1/11, 0, 0)", "equivalent_wavevectors": 4, "frequency_cm-1": 20, "speed_km_per_s": 3.9, "lifetime_ps": 100, "percent_of_heat": 6.1}, {"branch": 1, "at": "q = (1/11, 0, 0)", "equivalent_wavevectors": 4, "frequency_cm-1": 12, "speed_km_per_s": 2.4, "lifetime_ps": 160, "percent_of_heat": 3.7}, {"branch": 3, "at": "q = (0, 0, 1/5)", "equivalent_wavevectors": 2, "frequency_cm-1": 21, "speed_km_per_s": 3.7, "lifetime_ps": 100, "percent_of_heat": 3.4}, {"branch": 2, "at": "q = (1/11, 0, 1/5)", "equivalent_wavevectors": 8, "frequency_cm-1": 19, "speed_km_per_s": 2.4, "lifetime_ps": 78, "percent_of_heat": 3.3}, {"branch": 1, "at": "q = (1/11, 0, 1/5)", "equivalent_wavevectors": 8, "frequency_cm-1": 13, "speed_km_per_s": 1.7, "lifetime_ps": 150, "percent_of_heat": 3.2}, {"branch": 3, "at": "q = (1/11, 0, 1/5)", "equivalent_wavevectors": 8, "frequency_cm-1": 32, "speed_km_per_s": 4.0, "lifetime_ps": 24, "percent_of_heat": 2.8}, {"branch": 2, "at": "q = (0, 0, 1/5)", "equivalent_wavevectors": 2, "frequency_cm-1": 14, "speed_km_per_s": 2.4, "lifetime_ps": 200, "percent_of_heat": 2.6}], "heat_capacity_weighted_anharmonic_linewidth_percent_of_frequency": 3.4, "cubic_forces_at_classical_thermal_displacements_percent_of_harmonic": 26, "four_phonon_percent_of_heat_carrying_phonons_scattering": 28, "tunnelling_percent_of_conductivity": 4}, "ground_state": {"method": "r²SCAN+rVV10", "program": "dft", "energy_above_hull_meV_per_atom": 3, "magnetic_order": "none"}, "notes_on_the_results": {"notes": ["In r²SCAN+rVV10 the crystal has no gap, or one of under 0.1 eV. Heat that electrons carry, which is most of a good metal's, is left out, and so is their scattering of phonons. In our test, InAs, InSb and black phosphorus, whose calculated gaps are under 0.1 eV, came within 13% of their measured conductivities. Cu, TiC and θ-TaN came within 15% of the lattice's part in published calculations that have that scattering, but W was 4 times as high. Al was about 2 to 3.5 times as high as published even without it. TiN, HfN, TaC and NbC, which were checked for their high values, were 4 to 9 times as high as published lattice parts.", "The conductivity would be 42% higher without four-phonon scattering, and 1% lower in the relaxation-time approximation.", "Our own correction for the longest sound waves, which phono3py's mesh samples poorly, gives 17% of the conductivity.", "Tunnelling isn't calculated again for the mean values without four-phonon scattering, with one isotope of each element and in grains, but is held at 0.11 W/(m K).", "By the fitted force constants, the lowest optical mode at Γ is 43 cm⁻¹, moving the atoms mostly perpendicular to c, with 59% of its kinetic energy on Cd (33% on Cd2 and 27% on Cd1) and 31% on As; and the lowest mode of the waves that double the cell, at the zone-boundary point q = (0, 0, 1), is 38 cm⁻¹, moving the atoms mostly perpendicular to c, with 68% of its kinetic energy on Cd (39% on Cd2 and 29% on Cd1) and 31% on As. Under 40 cm⁻¹ the fit can be off by tens of cm⁻¹, and can hide a weak instability.", "A separate calculation of its harmonic spectrum, by frozen waves, found no imaginary mode at its own wavevectors.", "The remaining notes are on the crystal's structure and ground state.", "In r²SCAN+rVV10, a gap as narrow as this crystal's is often half the real one, or less."]}, "run_times": {"this_property": ["Drawing of randomly displaced supercells: 1 s on 4 vCPUs (Intel Xeon).", "r²SCAN+rVV10 single point, 182 runs: from 13 s (32 atoms, 16 k-points) to 75 s (40 atoms, 60 k-points) on 16 vCPUs, summing to 85 min.", "phono3py and FourPhonon, phonon Boltzmann transport with three-phonon scattering and randomly sampled four-phonon processes, after a fit of force constants to given forces (8 atoms, 1,210 three-phonon q-points): 3.0 min on 16 vCPUs (Intel Xeon).", "Together these used 24 vCPU-hours."]}}